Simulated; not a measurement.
{"formula": "La3OS2", "space_group": "P-3m1", "property": "Bader charges", "method": {"name": "r²SCAN, with Bader's analysis of the density", "program": "our DFT code", "known_error": "In our tests on over 100 crystals, our DFT code's and VASP's mean charges of an element differed by 0.01 e in the median, and by about 0.3 e at most, in perchlorates, where our DFT code's match a calculation with all the electrons."}, "notes": ["A Bader charge is not an oxidation state: in a salt it's usually smaller, and in an alloy it also counts how the atoms share the space.", "Our own script averages the atoms' charges, and gives any maximum of the density on a bond between two like atoms of a non-metal or metalloid to those atoms.", "Electrons between the atoms, as in an electride, count as an atom's unless the density has a maximum there."], "structure": {"cell": {"a": 3.946, "c": 9.99}, "sites": [["La", "1a", 0, 0, 0], ["La", "2d", "1/3", "2/3", 0.3634], ["O", "1b", 0, 0, 0.5], ["S", "2d", "1/3", "2/3", 0.8179]], "relaxed_in": "r²SCAN", "starting_structure": "a calculated one from the Open Quantum Materials Database"}, "values": {"mean_charges_e": {"La": 1.53, "O": -1.48, "S": -1.55}, "mean_basin_volumes_Å3": {"La": 22.2, "O": 14.5, "S": 26.8}}, "ground_state": {"method": "r²SCAN", "program": "our DFT code", "energy_above_hull_meV_per_atom": 81, "magnetic_order": "none"}, "run_times": {"this_property": ["Our DFT code, r²SCAN single point with Bader charges (6 atoms, 845 k-points): 12 s on 4 vCPUs (Intel Xeon)."]}}